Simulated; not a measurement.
{"formula": "CsLuBeSe3", "space_group": "Cmcm", "property": "effective masses", "method": {"name": "r²SCAN+rVV10 without spin–orbit coupling or phonons, as the bare bands' conductivity masses, averaged over each edge's carriers at 300 K", "program": "The DFT code and BoltzTraP2 26.3.1", "known_error": "In our tests against HSE06 with spin–orbit coupling, r²SCAN's mean masses were 8% off for the electrons of 12 semiconductors and 13% off for the holes of nine, which were mostly too light."}, "notes": ["A carrier's mass is the harmonic mean over directions.", "The distance to the next band is the least at one k-point, among the states within 0.1 eV of the edge.", "Coordinates of k are in the reciprocal axes of the conventional cell.", "The remaining notes are on the crystal's structure and ground state.", "The gap in r²SCAN+rVV10 is typically 20 to 30% too narrow, by our tests."], "values": {"electron_mass_mₑ": 0.53, "electron_masses_by_direction_mₑ": {"along a": 0.24, "along c": 1.2, "along b": 1.4}, "electron_density_of_states_mass_mₑ": 0.7, "effective_density_of_conduction_states_at_300_K_per_cm3": 1.5e+19, "conduction_bottom_at": "zone-boundary point k = (0, 1, 0)", "distance_to_the_next_conduction_band_eV": 0.36, "hole_mass_mₑ": 0.61, "hole_masses_by_direction_mₑ": {"along a": 0.23, "along c": 2.2, "along b": 6.0}, "hole_density_of_states_mass_mₑ": 1.2, "effective_density_of_valence_states_at_300_K_per_cm3": 3.3e+19, "valence_top_at": "Γ", "distance_to_the_next_valence_band_eV": 0.07}, "structure": {"cell": {"a": 3.957, "b": 15.814, "c": 10.578}, "sites": [["Cs", "4c", 0, 0.2628, 0.25], ["Lu", "4a", 0, 0, 0], ["Be", "4c", 0, 0.541, 0.25], ["Se", "4c", 0, 0.9523, 0.25], ["Se", "8f", 0, 0.3855, 0.5703]], "relaxed_in": "r²SCAN+rVV10", "starting_structure": "a calculated one from the Open Quantum Materials Database"}, "ground_state": {"method": "r²SCAN+rVV10", "program": "dft", "energy_above_hull_meV_per_atom": 0, "magnetic_order": "none"}, "run_times": {"this_property": ["r²SCAN+rVV10 single point with band energies, 6 runs (12 atoms, 48 k-points): from 5 s (bands at 48 k-points) to 29 s (bands at 320 k-points) on 16 vCPUs, summing to 1.7 min.", "BoltzTraP2, band interpolation and Boltzmann transport (12 atoms, 6 bands, 665 irreducible k-points): 17 s on 4 vCPUs (AMD EPYC).", "Together these used 28 vCPU-minutes."]}}